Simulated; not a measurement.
{"formula": "Ca7ZrN6", "space_group": "Ibam", "property": "refractive index and optical absorption", "method": {"name": "r²SCAN by independent particles, moved to HSE06's gap, without excitons, local fields, phonons or spin–orbit coupling", "program": "dft", "known_error": "In our tests on 54 crystals with direct gaps over 1.2 eV, it missed the refractive index measured below the gap by 3% on average, while Abbe numbers were about a quarter too high, and absorption near the edge was often only half the measured."}, "notes": ["The onsets share the error of HSE06's gap. In our tests on 150 semiconductors to which it gave 1 to 4 eV, HSE06 missed the measured gap by 0.3 eV on average, and was up to about 1 eV too narrow in ionic ones.", "The remaining notes are on the crystal's structure and ground state.", "The gap in r²SCAN is typically 20 to 30% too narrow, by our tests."], "values": {"refractive_index_at_long_wavelengths": 2.34, "electronic_permittivity": 5.47, "refractive_index_at_589_nm": 2.52, "refractive_index_at_589_nm_by_polarisation": {"along a": 2.55, "along b": 2.51, "along c": 2.5}, "birefringence_at_long_wavelengths": 0.053, "birefringence_at_589_nm": 0.057, "abbe_number": null, "onset_of_direct_absorption_at_1_per_μm_eV": 2.53, "onset_above_band_gap_eV": 0.45, "onset_of_direct_absorption_at_10_per_μm_eV": 3.31, "direct_absorption_at_589_nm_per_μm": 0, "efficiency_of_an_ideal_solar_cell_0.5_μm_thick_by_direct_absorption_percent": 10.1}, "structure": {"cell": {"a": 6.361, "b": 11.737, "c": 12.959}, "sites": [["Ca", "4a", 0, 0, 0.25], ["Ca", "8j", 0.2173, 0.0431, 0], ["Ca", "16k", 0.1125, 0.2724, 0.1217], ["Zr", "4b", 0.5, 0, 0.25], ["N", "8j", 0.1218, 0.8433, 0], ["N", "16k", 0.2003, 0.3914, 0.3286]], "relaxed_in": "r²SCAN", "starting_structure": "a calculated one from the Materials Project"}, "ground_state": {"method": "r²SCAN", "program": "dft", "energy_above_hull_meV_per_atom": 58, "magnetic_order": "none"}, "notes_on_the_results": {"notes": ["Every transition is moved up by 0.54 eV, which makes the least direct gap 2.23 eV, as in HSE06. The band gap in HSE06 is 2.08 eV, and without phonons nothing is absorbed between the two.", "The transition across r²SCAN's least direct gap, at Γ, is forbidden or nearly so: its Kane energy 2|p|²/m is under 0.01 eV. The first transition at that point whose mean Kane energy is 1 eV or more lies 0.74 eV higher.", "The polarisations' onsets lie close together: their spread, from where one reaches 1 per μm to where all do, is 0.06 eV.", "Up to 9 eV, the mean ε₂, smoothed by 0.1 eV, has a peak of 8.2 at 4.7 eV.", "The mean index rises by 0.2264 from 656 to 486 nm, for an Abbe number of 6.7, which doesn't count, since the crystal absorbs at or near those wavelengths.", "Sunlight (AM1.5G) offers 12.9 mA/cm² above the band gap of 2.08 eV, of which a film 500 nm thick on a mirror, with no reflection at its front, absorbs 6.2 by direct transitions. With only the radiative loss of a perfect absorber with that gap, a film's efficiency would be 10.1%."]}, "run_times": {"this_property": ["HSE06 single point with band energies (28 atoms, 24 k-points, bands at 2 k-points): 42 s on 16 vCPUs (AMD EPYC).", "r²SCAN single point with independent-particle optics (28 atoms, 45 k-points, 289 bands, k·p interpolation between the k-points): 3.1 min on 4 vCPUs (AMD EPYC).", "r²SCAN single point with independent-particle optics (28 atoms, 45 k-points, 1 k-point for the optics, 123 empty bands): 45 s on 4 vCPUs (AMD EPYC).", "Together these used 27 vCPU-minutes."]}}